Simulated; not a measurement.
{"formula": "Cs4RbK3Br8", "space_group": "R-3m", "property": "effective masses", "method": {"name": "r²SCAN+rVV10 without spin–orbit coupling or phonons, as the bare bands' conductivity masses, averaged over each edge's carriers at 300 K", "program": "The DFT code and BoltzTraP2 26.3.1", "known_error": "We have no test on bands as narrow as its holes', whose masses depend strongly on the functional, and whose real carriers often hop as small polarons, while in our tests the electrons' masses of 12 semiconductors were 8% off HSE06's."}, "notes": ["A carrier's mass is the harmonic mean over directions.", "The distance to the next band is the least at one k-point, among the states within 0.1 eV of the edge.", "The calculated cell is nearly 4 copies of a smaller one. That folds the bands, so the next band can be the same one, brought from another wavevector.", "The remaining notes are on the crystal's structure and ground state.", "The gap of a halide in r²SCAN+rVV10 is typically 25 to 35% too narrow, by our tests."], "structure": {"cell": {"a": 9.718, "c": 24.268}, "sites": [["Cs", "3a", 0, 0, 0], ["Cs", "9e", 0.5, 0, 0], ["Rb", "3b", 0, 0, 0.5], ["K", "9d", 0.5, 0, 0.5], ["Br", "6c", 0, 0, 0.2408], ["Br", "18h", 0.1637, 0.8363, 0.0915]], "relaxed_in": "r²SCAN+rVV10", "starting_structure": "a calculated one from the Alexandria database"}, "values": {"electron_mass_mₑ": 0.39, "electron_masses_by_direction_mₑ": {"in the ab plane": 0.39, "along c": 0.4}, "electron_density_of_states_mass_mₑ": 0.38, "effective_density_of_conduction_states_at_300_K_per_cm3": 6e+18, "distance_to_the_next_conduction_band_eV": 0.55, "hole_mass_mₑ": 3.7, "hole_masses_by_direction_mₑ": {"in the ab plane": 3.6, "along c": 3.8}, "hole_density_of_states_mass_mₑ": 6.2, "effective_density_of_valence_states_at_300_K_per_cm3": 3.8e+20, "distance_to_the_next_valence_band_eV": 0.0}, "ground_state": {"method": "r²SCAN+rVV10", "program": "dft", "energy_above_hull_meV_per_atom": 31, "magnetic_order": "none"}, "run_times": {"this_property": ["r²SCAN+rVV10 single point with band energies, 5 runs (16 atoms, 16 k-points): from 6 s (bands at 16 k-points) to 60 s (bands at 320 k-points) on 16 vCPUs, summing to 2.3 min.", "BoltzTraP2, band interpolation and Boltzmann transport (16 atoms, 21 bands, 283 irreducible k-points): 5 s on 4 vCPUs (AMD EPYC).", "Together these used 37 vCPU-minutes."]}}